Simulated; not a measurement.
{"formula": "SrCa3Ni", "space_group": "P-1", "property": "plasma frequency and Fermi velocity", "method": {"name": "r²SCAN+rVV10", "program": "The DFT code and BoltzTraP2 26.3.1", "known_error": "In our tests on 28 metals, its plasma frequencies missed the measured ones by 13% in the median and were mostly too high, most of all in the magnets Fe and FeSn, at 1.7 and 2.6 times the measured."}, "notes": ["BoltzTraP2 interpolated the bands from 6556 irreducible k-points. The sums over the Fermi surface are at 300 K, without spin–orbit coupling. The plasma frequency is Drude's, unscreened. All electrons are taken to have one mean free path λ, which isn't calculated. Correlations that make electrons heavier are left out.", "These are the figures of the magnetic order that is given, and can change much with that order."], "caution": "The crystal's structure or ground state is in some doubt; see the notes after the results.", "structure": {"cell": {"a": 6.704, "b": 7.147, "c": 7.811, "alpha": 100.65, "beta": 101.85, "gamma": 93.67}, "sites": [["Sr", "2i", 0.231, 0.0982, 0.3646], ["Ca", "2i", 0.2126, 0.5772, 0.1785], ["Ca", "2i", 0.2475, 0.6247, 0.7001], ["Ca", "2i", 0.3079, 0.1482, 0.8919], ["Ni", "2i", 0.0484, 0.8446, 0.9652]], "relaxed_in": "r²SCAN+rVV10", "starting_structure": "a calculated one from the Alexandria database"}, "values": {"plasma_frequency_eV": 2.47, "rms_fermi_velocity_1e5_m_per_s": 3.29, "resistivity_times_mean_free_path_1e-16_ohm_m2": 28.8, "lowest_plasma_frequency_eV": 2.21, "highest_plasma_frequency_eV": 2.69, "resistivity_times_mean_free_path_along_best_axis_1e-16_ohm_m2": 25.0, "resistivity_times_mean_free_path_along_worst_axis_1e-16_ohm_m2": 34.2, "spin_polarisation_of_current_percent": -1}, "ground_state": {"method": "r²SCAN+rVV10", "program": "dft", "energy_above_hull_meV_per_atom": 43, "magnetic_order": "ferromagnetic", "kind_of_order_is_decided_in_this_method": false}, "notes_on_the_results": {"notes": ["The plasma frequency is 2.69 eV at 19° from [1−1−1], 2.49 at 21° from [110] and 2.21 at 19° from [101], with a root mean square of 2.47.", "The resistivity times λ is 25.0 × 10⁻¹⁶ Ω m² at 16° from [1−1−1], 28.7 at 15° from [110] and 34.2 at 17° from [101], with a harmonic mean of 28.8.", "The mean plasma frequency is 1.74 eV for the majority spin and 1.76 eV for the minority spin, which add in squares. In these sums the two spins have 0.40 and 0.37 states per eV and atom, with root-mean-square velocities of 3.21 and 3.38 × 10⁵ m/s. With one relaxation time, the current's spin polarisation is 1%, in favour of the minority spin.", "The remaining notes are on the crystal's structure and ground state.", "The magnetic order is undecided, since the lowest states are too close to rank with confidence. DFT often gives a metal weak moments that the real one lacks, so this one's may not be real."]}, "run_times": {"this_property": ["r²SCAN+rVV10 single point with band energies, 18 runs (10 atoms, 280 k-points, spin-polarised): from 79 s (bands at 316 k-points) to 3.2 min (bands at 820 k-points) on 16 vCPUs, summing to 43 min.", "BoltzTraP2, band interpolation and Boltzmann transport, 4 runs (10 atoms, 14 bands): from 4 s (123 irreducible k-points) to 27 s (2,342 irreducible k-points) on 4 vCPUs (AMD EPYC), summing to 40 s.", "BoltzTraP2, band interpolation and Boltzmann transport (10 atoms, 14 bands, 6,556 irreducible k-points): 90 s on 32 vCPUs (AMD EPYC).", "Together these used 12 vCPU-hours."]}}